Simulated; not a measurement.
{"formula": "Na3Li3MgCl8", "space_group": "R-3m", "property": "relaxed structure and formation energy", "method": {"name": "r²SCAN", "program": "dft", "known_error": "On oxides and halides in our tests, it missed measured formation enthalpies by 0.07 eV per atom and volumes by 1% on average. Its competing phases and elements may have used any of our builds. Put on one zero, their energies agreed within 0.13 meV per atom in nine of ten, but about one magnetic run in fifty ended in another state."}, "notes": ["A learned potential took the relaxation's first steps, and DFT finished it. No distortion of lower symmetry was looked for, except any that an order of spins or orbitals brings, so the crystal may be unstable against one.", "The hull is built from a list of measured and predicted phases of these elements, in the same method. Most of those were relaxed by a learned potential and then loosely by DFT, which in a few left the potential's cell as it was.", "A label such as Cl1 counts that element's sites, in the structure's order.", "The formation energy is relative to bcc Na, bcc Li, hcp Mg and Cl₂ molecules.", "Our list of phases has no other structure of this formula, so none was compared.", "The gap of a halide in r²SCAN is typically 25 to 35% too narrow, by our tests."], "structure": {"cell": {"a": 7.467, "c": 19.074}, "sites": [["Na", "9d", 0.5, 0, 0.5], ["Li", "9e", 0.5, 0, 0], ["Mg", "3a", 0, 0, 0], ["Cl", "6c", 0, 0, 0.2571], ["Cl", "18h", 0.1612, 0.8388, 0.0736]], "relaxed_in": "r²SCAN", "before_relaxation": {"source": "a calculated one from the Alexandria database", "space_group": "R-3m", "cell": {"a": 7.536, "c": 19.38}, "sites": [["Na", "9d", 0.5, 0, 0.5], ["Li", "9e", 0.5, 0, 0], ["Mg", "3a", 0, 0, 0], ["Cl", "6c", 0, 0, 0.2576], ["Cl", "18h", 0.1607, 0.8393, 0.073]]}}, "values": {"formation_energy_eV_per_atom": -2.096, "energy_above_hull_meV_per_atom": 8, "cohesive_energy_eV_per_atom": 3.43, "band_gap_eV": 6.39, "gap_is_direct": true, "least_direct_gap_eV": 6.39, "density_g_per_cm3": 2.15, "volume_Å3_per_atom": 20.47, "magnetic_order": "none", "dimensions_of_bonding": 3, "is_polar": false, "nearest_neighbours_Å": {"Mg–Cl": 2.51, "Li–Cl": 2.6, "Na–Cl": 2.76}, "neighbours": {"Na": "6 Cl (2 at 2.76 and 4 at 2.77 Å) [NaCl₆ octahedron, angles 82 to 98°]", "Li": "6 Cl at 2.60 Å [LiCl₆ octahedron, angles 84 to 96°]", "Mg": "6 Cl at 2.51 Å [MgCl₆ octahedron]", "Cl1": "3 Li at 2.60 Å and 3 Na at 2.76 Å", "Cl2": "1 Mg at 2.51 Å, 2 Li at 2.60 Å and 2 Na at 2.77 Å"}, "shortest_distances_of_other_pairs_Å": {"Na–Na": 3.73, "Li–Li": 3.73, "Li–Mg": 3.73, "Na–Li": 3.84, "Na–Mg": 3.84}, "lowest_mixture_of_other_formulas": [{"formula": "Na6MgCl8", "space_group": "Fm-3m", "share_of_atoms": 0.5, "formation_energy_eV_per_atom": -2.116, "structure_is_from": "the Materials Project"}, {"formula": "LiCl", "space_group": "Fm-3m", "share_of_atoms": 0.267, "formation_energy_eV_per_atom": -2.071, "structure_is_from": "the Materials Project"}, {"formula": "Li2MgCl4", "space_group": "Imma", "share_of_atoms": 0.233, "formation_energy_eV_per_atom": -2.116, "structure_is_from": "the Materials Project"}], "energy_above_that_mixture_meV_per_atom": 8}, "notes_on_the_results": {"notes": ["Through its 6 Cl, Na shares edges with 4 Na, 4 Li and 2 Mg, and corners with 6 Li. Through its 6 Cl, Li shares edges with 4 Na, 4 Li and 2 Mg, and corners with 6 Na. Through its 6 Cl, Mg shares edges with 6 Na and 6 Li.", "No moments survive from a start with parallel spins.", "The band gap is direct, at Γ."]}, "run_times": {"relaxation_and_ground_state": ["The learned potential PET-MAD, first guess at the structure, which DFT may not use (15 atoms): 13 s on 4 vCPUs (AMD EPYC).", "r²SCAN single point, 2 runs (15 atoms): 8 s (5×5×5 k-mesh) and 13 s (3×3×3 k-mesh, spin-polarised) on 4 vCPUs (Intel Xeon).", "r²SCAN relaxation (15 atoms, 3×3×3 k-mesh, 4 steps): 6 s on 4 vCPUs (AMD EPYC).", "r²SCAN single point with band energies, 2 runs (15 atoms, 3×3×3 k-mesh): 6 s (bands at 3 k-points) and 8 s (bands at 32 k-points) on 4 vCPUs.", "Together these used 3.6 vCPU-minutes."]}}